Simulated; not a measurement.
{"formula": "Ti5NbFe6", "space_group": "Immm", "property": "orbital make-up of the electronic states", "method": {"name": "r²SCAN, with Löwdin's projections of the states", "program": "our DFT code", "known_error": "In our tests on 61 crystals, our DFT code and VASP agreed within 0.05 eV on a centre and 1 point on a share nine times in ten, but another choice of orbitals often changes a share by 10 to 60% of itself, and typically moves a centre by 0.1 eV, or by 0.3 for an early metal's d and 0.7 for a metal's p."}, "notes": ["Our DFT code projects the states on free atoms' orbitals, made orthogonal by Löwdin's method, and our own script averages over energy, so counts and shares are approximate.", "A shell's centre is the mean energy of the middle 80% of its filled states, over all its element's atoms, and its marks are the means around their 10% and 90% points. Its count includes its share of the bonds, so a formally empty shell has one too.", "Energies are from the Fermi level, and states are counted down to −12 eV, or −17 for Ti 3d and Nb 4d. A shell may have gaps between its marks, so its centre is a mean and needn't be a level. Weight in a distant band can pull a mark far out, and the centre too.", "Densities of states are of both spins, and are converged to about 5%, except beside narrow peaks and in dips. Those at the Fermi level are averaged over about 0.1 eV, so beside a steep edge they take in its tail.", "The rest of the states lies in shells that aren't named, such as most elements' outer s, or in no orbital, as between the atoms. Most metals' empty p shells aren't projected on, so their neighbours' counts and shares take in part of that weight.", "The remaining notes are on the crystal's structure and ground state.", "r²SCAN puts the magnetic metals Cr, Fe and Co too low in energy beside many of their compounds, so one that has been made can seem unstable, most of all where that element is among its competing phases.", "r²SCAN can give a metal moments that are too large, or that the real one lacks, and can choose the wrong order."], "values": {"filled_shells": {"Ti 3d": {"electrons_per_atom": 2.9, "centre_eV": -1.96, "lower_mark_eV": -3.7, "upper_mark_eV": -0.6}, "Nb 4d": {"electrons_per_atom": 4.4, "centre_eV": -2.71, "lower_mark_eV": -4.2, "upper_mark_eV": -0.8}, "Fe 3d": {"electrons_per_atom": 6.9, "centre_eV": -2.11, "lower_mark_eV": -3.5, "upper_mark_eV": -0.7}}, "states_at_the_fermi_level_per_eV_per_atom": 0.57, "mean_states_per_eV_per_atom_in_ranges_from_the_fermi_level": {"−1.5 to 0 eV": 1.15, "−0.3 to 0 eV": 0.66, "0 to 0.3 eV": 0.65, "0 to 1.5 eV": 0.82}, "shares_at_the_fermi_level_percent": {"Fe 3d": 50, "Ti 3d": 23, "Nb 4d": 7, "the rest": 20}, "states_at_the_fermi_level_per_eV_per_atom_of_its_element": {"Ti 3d": 0.32, "Nb 4d": 0.47, "Fe 3d": 0.57}}, "structure": {"cell": {"a": 4.268, "b": 6.025, "c": 12.807}, "sites": [["Ti", "2a", 0, 0, 0], ["Ti", "4i", 0, 0, 0.3313], ["Ti", "4j", 0.5, 0, 0.1665], ["Nb", "2d", 0.5, 0, 0.5], ["Fe", "4h", 0, 0.2501, 0.5], ["Fe", "8l", 0, 0.25, 0.1667]], "relaxed_in": "r²SCAN", "starting_structure": "a calculated one from the Alexandria database"}, "ground_state": {"method": "r²SCAN", "program": "our DFT code", "energy_above_hull_meV_per_atom": 39, "magnetic_order": "ferrimagnetic"}, "notes_on_the_results": {"notes": ["Within 1.5 eV of the Fermi level the density of states, per eV and atom and averaged over about 0.1 eV, is highest (1.47) at the lower end of that range. Within 1.5 eV of the Fermi level it is lowest (0.51) at +0.45 eV."]}, "run_times": {"this_property": ["Our DFT code, r²SCAN single point with density of states (12 atoms, 9×9×9 k-mesh, 16×16×16 k-mesh for the density of states, spin-polarised): 3.9 min on 16 vCPUs (AMD EPYC)."]}}